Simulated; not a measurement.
{"formula": "Ba6Rh2Au", "space_group": "C2/m", "property": "optical response and colour of a metal", "method": {"name": "r²SCAN", "program": "dft", "known_error": "In our tests on 21 metals, its reflectance near 633 nm missed the measured one by 4 percentage points in the median, but by 19 to 28 in copper, TiN and AuAl₂, and in an earlier test by 38 in VN."}, "notes": ["The spectrum is that of independent particles, without local fields or spin–orbit coupling. The free electrons' damping isn't calculated, but taken as 0.1 eV. The transitions between bands are smeared by 0.1 eV, and their lifetimes, which would smooth peaks and dips, are left out.", "A reflectance is a flat surface's at normal incidence, and the colour is that of its mirror reflection in daylight. They and ε are means over polarisations. The film is free-standing and has that mean ε, and the sunlight is AM1.5G. The sphere is far smaller than the wavelength, and a value for a range is a mean over photon energy.", "The lowest plasmon is taken as the first energy at which ε₁ rises through zero with an ε₂ under 2, or under 5 if that zero is sharp. The strongest peak of energy loss can lie far higher."], "caution": "The crystal's structure or ground state is in some doubt; see the notes after the results.", "values": {"unscreened_plasma_energy_of_free_electrons_eV": 1.91, "least_unscreened_plasma_energy_over_polarisations_eV": 1.73, "polarisation_of_plasmon_and_onset": "in the direction in which the crystal conducts best", "lowest_plasmon_eV": 7.84, "interband_onset_eV": null, "reflectance_percent": {"450 nm": 39, "550 nm": 38, "633 nm": 41, "650 nm": 41}, "permittivity_at_633_nm": {"ε1": 0.43, "ε2": 9.4}, "interband_ε2": {"0.5 eV": 36, "0.75 eV": 23, "1 eV": 20, "1.25 eV": 18, "1.5 eV": 11, "2 eV": 9.3, "3 eV": 7.3, "5 eV": 3.2}, "colour_CIELAB": {"L*": 69, "a*": 3, "b*": 0, "C*": 3}, "sunlight_absorbed_by_an_opaque_piece_percent": 54, "daylight_through_a_10_nm_film_percent": 46, "width_of_hyperbolic_range_eV": 0.0, "absorption_of_a_small_sphere_in_water_um2_per_um3": {"400 to 700 nm": 27, "700 to 1350 nm": 10}, "mean_interband_ε2_from_800_to_2500_nm": 20}, "structure": {"cell": {"a": 15.071, "b": 5.906, "c": 10.313, "beta": 119.4}, "sites": [["Ba", "4i", 0.023, 0, 0.7069], ["Ba", "4i", 0.2953, 0, 0.4103], ["Ba", "4i", 0.3475, 0, 0.9051], ["Rh", "4i", 0.1827, 0, 0.6169], ["Au", "2a", 0, 0, 0]], "relaxed_in": "r²SCAN", "starting_structure": "a calculated one from the Alexandria database"}, "ground_state": {"method": "r²SCAN", "program": "dft", "energy_above_hull_meV_per_atom": 46, "magnetic_order": "none", "kind_of_order_is_decided_in_this_method": false}, "notes_on_the_results": {"notes": ["The free electrons' plasma energy is 1.91 eV (2.1 along b, 1.9 at 57° from a and 1.7 at 28° from c). The plasmon is given for light polarised in the direction in which the crystal conducts best. That polarisation's ε₁ first rises through zero at 2.61 eV, but with an ε₂ of 7.0 that is too damped to count as a plasmon. The lowest zero that is sharp, or has little loss, is the plasmon at 7.84 eV.", "For light polarised in the direction in which the crystal conducts best, the ε₂ of the transitions between bands is already over 1 at 0.3 eV, the lowest energy that is looked at, so no onset is given. A clear window, in which it stays under 1 just above the plasmon, is looked for only where the plasmon lies under 5 eV.", "At 633 nm, by axis, ε is −1.1 + 9.0i along b, −0.02 + 9.5i at 24° from a and 2.4 + 9.9i at 53° from c. Depending on the polarisation, the reflectance runs from 38 to 43%, a contrast of 5 points.", "The absorption of a small sphere of it in water has no strong, clear peak between 0.5 and 5 eV, but rises to 100 μm² per μm³ by 5 eV. The sphere's plasmon needs ε₁ near −3.5 and a small ε₂.", "From 1.55 eV to 2.91 eV, ε₁ is negative for one polarisation and positive for another, and that is the widest of several such stretches. But to count as hyperbolic it has to be larger in size than ε₂ in both, and no such range is 0.05 eV wide. Within that stretch it comes nearest at 1.80 eV, where ε is −1.8 + 10i along b and 2.7 + 9.0i at 53° from c.", "The remaining notes are on the crystal's structure and ground state.", "Another structure of this formula, one from Alexandria in space group P-31m, lies 33 meV per atom below the crystal."]}, "run_times": {"this_property": ["r²SCAN single point with independent-particle optics (9 atoms, 180 k-points, 90-point k-mesh for the optics, 201 bands, k·p interpolation between the k-points): 57 s on 16 vCPUs (AMD EPYC)."]}}